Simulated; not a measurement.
{"formula": "C18H8CuF4N2O4", "space_group": "P-1", "property": "band gap", "method": {"name": "HSE06, without phonons or spin–orbit coupling", "program": "dft", "known_error": "In our tests on nine magnetic oxides of copper, HSE06's gap was always wider than the measured one, by 1.4 eV on average."}, "notes": ["The least direct gap is taken within one spin.", "Excitations within a partly filled d shell can absorb light far below this gap.", "Coordinates of k are in the reciprocal axes of the conventional cell.", "The remaining notes are on the crystal's structure and ground state.", "r²SCAN+rVV10 can choose the wrong magnetic order, or give one to a crystal that really has none."], "caution": "The crystal's structure or ground state is in some doubt; see the notes after the results.", "structure": {"cell": {"a": 8.202, "b": 9.501, "c": 10.8, "alpha": 75.43, "beta": 68.75, "gamma": 75.1}, "sites": [["N", "2i", 0.0729, 0.2607, 0.0313], ["N", "2i", 0.1062, 0.3279, 0.7762], ["H", "2i", 0.0363, 0.8638, 0.7846], ["H", "2i", 0.035, 0.2959, 0.6231], ["H", "2i", 0.0969, 0.242, 0.3371], ["H", "2i", 0.2039, 0.4828, 0.4483], ["H", "2i", 0.2999, 0.424, 0.204], ["H", "2i", 0.3503, 0.4981, 0.9595], ["H", "2i", 0.3619, 0.5629, 0.7587], ["H", "2i", 0.3676, 0.6181, 0.5195], ["Cu", "2i", 0.0291, 0.8114, 0.0756], ["C", "2i", 0.0471, 0.2185, 0.1633], ["C", "2i", 0.1249, 0.2761, 0.2295], ["C", "2i", 0.1093, 0.3577, 0.6478], ["C", "2i", 0.179, 0.3606, 0.9593], ["C", "2i", 0.1957, 0.4, 0.8156], ["C", "2i", 0.2363, 0.3767, 0.1564], ["C", "2i", 0.2025, 0.4611, 0.5521], ["C", "2i", 0.2649, 0.4192, 0.0186], ["C", "2i", 0.2649, 0.7848, 0.2273], ["C", "2i", 0.2534, 0.9188, 0.4057], ["C", "2i", 0.2924, 0.5052, 0.725], ["C", "2i", 0.2945, 0.5361, 0.5921], ["C", "2i", 0.3152, 0.8681, 0.8628], ["C", "2i", 0.3054, 0.0209, 0.4485], ["C", "2i", 0.3405, 0.8787, 0.2805], ["C", "2i", 0.4568, 0.9514, 0.7644], ["C", "2i", 0.4456, 0.0885, 0.361], ["C", "2i", 0.4882, 0.9416, 0.2006], ["O", "2i", 0.1376, 0.864, 0.185], ["O", "2i", 0.1661, 0.9451, 0.9213], ["O", "2i", 0.3251, 0.6521, 0.2305], ["O", "2i", 0.3513, 0.7319, 0.883], ["F", "2i", 0.1119, 0.8594, 0.4893], ["F", "2i", 0.2191, 0.0544, 0.5718], ["F", "2i", 0.4246, 0.0978, 0.9203], ["F", "2i", 0.5131, 0.8065, 0.5989]], "relaxed_in": "r²SCAN+rVV10", "starting_structure": "a measured one from the Crystallography Open Database"}, "values": {"band_gap_eV": 3.71, "gap_type": "indirect", "valence_top_at": "zone-boundary point k = (0.5, 0, 0)", "conduction_bottom_at": "Γ", "least_direct_gap_eV": 3.79, "least_direct_gap_at": "Γ", "sizes_of_the_largest_moments_within_atomic_spheres_μB": {"Cu": 0.73}}, "ground_state": {"method": "r²SCAN+rVV10", "program": "dft", "energy_above_hull_meV_per_atom": 303, "band_gap_eV": 1.76, "magnetic_order": "ferromagnetic", "kind_of_order_is_decided_in_this_method": false}, "notes_on_the_results": {"notes": ["Both edges belong to the majority spin.", "The remaining notes are on the crystal's structure and ground state.", "Its volume ends 6% smaller than in the measured structure from which it began. The calculation leaves out thermal and zero-point expansion.", "The magnetic order is undecided, since the lowest states are too close to rank with confidence.", "The gap depends on the order: in r²SCAN+rVV10 and on the same k-points, another state, with opposed spins and no net moment, has a gap that is 0.07 eV wider."]}, "run_times": {"this_property": ["HSE06 single point with band energies (74 atoms, 12 k-points, bands at 6 k-points, spin-polarised): 76 s on 32 vCPUs (AMD EPYC)."]}}